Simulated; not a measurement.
{"formula": "Na2CuBr4", "space_group": "C2/m", "property": "electric field gradients and quadrupole couplings", "method": {"name": "r²SCAN+U+rVV10 (U = 3 eV on Cu)", "program": "dft", "known_error": "In our tests on 74 crystals, none a known magnet or with a U, 83 quadrupole couplings lay typically 10% from the measured ones, but small ones can be far off, and in four salts with nearly degenerate d orbitals Fe's Mössbauer splittings were mostly 1.6 to 3 times too large."}, "notes": ["The gradients are for atoms at rest. Vzz is the tensor's principal value of largest size. A coupling is the size of eQVzz/h, for the isotope's tabulated quadrupole moment Q (Stone, IAEA, INDC(NDS)-0833, 2021). A site's number counts its element's sites in the structure's order.", "The gradients are those of the magnetic state, whose order, uneven filling of the orbitals or slight distortion can give a site a gradient or an asymmetry that the structure's symmetry forbids. Where it makes a site's atoms differ, the largest is given. An NQR line leaves out the hyperfine field of that order, which would split it.", "The remaining notes are on the crystal's structure and ground state.", "In our tests on five chlorides and bromides, the gap in r²SCAN with a U was up to 1.5 eV too narrow.", "r²SCAN+U+rVV10 can choose the wrong magnetic order, or give one to a crystal that really has none."], "caution": "The crystal's structure or ground state is in some doubt; see the notes after the results.", "structure": {"cell": {"a": 8.275, "b": 11.277, "c": 4.065, "beta": 90.61}, "sites": [["Na", "4e", 0.25, 0.25, 0], ["Cu", "2c", 0, 0, 0.5], ["Br", "4h", 0, 0.2211, 0.5], ["Br", "4i", 0.2289, 0, 0.8826]], "relaxed_in": "r²SCAN+U+rVV10 (U = 3 eV on Cu)", "starting_structure": "a calculated one, made by putting other elements into a structure from the Materials Project or the Crystallography Open Database and relaxing it with the learned potential PET-OMat"}, "values": {"sites": {"Na": {"Vzz_1e21_V_per_m2": -0.52, "asymmetry": 0.2, "isotope": "23Na", "quadrupole_coupling_size_MHz": 1.3, "highest_NQR_line_MHz": 0.655}, "Cu": {"Vzz_1e21_V_per_m2": -11.3, "asymmetry": 0.03, "Vzz_axis": "at 90° to its shortest bond (to Br)", "isotope": "63Cu", "quadrupole_coupling_size_MHz": 60.1, "highest_NQR_line_MHz": 30.0}, "Br1": {"Vzz_1e21_V_per_m2": 21.5, "asymmetry": 0.16, "isotope": "79Br", "quadrupole_coupling_size_MHz": 161, "highest_NQR_line_MHz": 80.7}, "Br2": {"Vzz_1e21_V_per_m2": 26.4, "asymmetry": 0.0, "isotope": "79Br", "quadrupole_coupling_size_MHz": 197, "highest_NQR_line_MHz": 98.6}}}, "ground_state": {"method": "r²SCAN+U+rVV10", "program": "dft", "energy_above_hull_meV_per_atom": 40, "magnetic_order": "antiferromagnetic"}, "notes_on_the_results": {"notes": ["By Löwdin's projections, Cu's d orbitals hold 9.52 electrons, and dxy + dx²−y² − (dxz + dyz)/2 − dz² is −0.45, with z along the axis of Vzz. These counts move charge from anions to cations, so they compare only between sites with like neighbours, and to about 0.03 electron. A positive imbalance makes Vzz more positive, but uneven p orbitals, which aren't counted, often outweigh it.", "The remaining notes are on the crystal's structure and ground state.", "The electrons with a U may settle in several states, and this is the lowest that a search found in this cell."]}, "run_times": {"this_property": ["r²SCAN+U+rVV10 single point with electric field gradients (14 atoms, 108 k-points, spin-polarised): 20 s on 16 vCPUs (Intel Xeon).", "r²SCAN+U+rVV10 single point (14 atoms, 108 k-points, spin-polarised): 32 s on 16 vCPUs (Intel Xeon).", "Together these used 14 vCPU-minutes."]}}